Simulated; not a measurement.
{"formula": "Ba2Cu6GaSi", "space_group": "R-3m", "property": "electric field gradients and quadrupole couplings", "method": {"name": "r²SCAN", "program": "dft", "known_error": "In our tests on 74 crystals, 83 quadrupole couplings of various elements lay typically 10% from the measured ones, and within 25% four times in five, though small ones can be far off."}, "notes": ["The gradients are for atoms at rest. Vzz is the tensor's principal value of largest size. A coupling is the size of eQVzz/h, for the isotope's tabulated quadrupole moment Q (Stone, IAEA, INDC(NDS)-0833, 2021)."], "caution": "Some of these results are doubtful; see the notes after them.", "values": {"sites": {"Ba": {"Vzz_1e21_V_per_m2": -8.01, "asymmetry": 0.0, "isotope": "137Ba", "quadrupole_coupling_size_MHz": 45.7, "highest_NQR_line_MHz": 22.9}, "Cu": {"Vzz_1e21_V_per_m2": -3.39, "asymmetry": 0.61, "Vzz_axis": "towards a neighbouring Si", "isotope": "63Cu", "quadrupole_coupling_size_MHz": 18.1, "highest_NQR_line_MHz": 9.57}, "Ga": {"Vzz_1e21_V_per_m2": -1.63, "asymmetry": 0.0, "isotope": "69Ga", "quadrupole_coupling_size_MHz": 6.76, "highest_NQR_line_MHz": 3.38}, "Si": {"Vzz_1e21_V_per_m2": 1.0, "asymmetry": 0.0}}}, "structure": {"cell": {"a": 6.276, "c": 17.039}, "sites": [["Ba", "6c", 0, 0, 0.2932], ["Cu", "18h", 0.1319, 0.8681, 0.1216], ["Ga", "3a", 0, 0, 0], ["Si", "3b", 0, 0, 0.5]], "relaxed_in": "r²SCAN", "starting_structure": "a calculated one from the Alexandria database"}, "ground_state": {"method": "r²SCAN", "program": "dft", "energy_above_hull_meV_per_atom": 57, "magnetic_order": "none"}, "notes_on_the_results": {"notes": ["By Löwdin's projections, Cu's d orbitals hold 9.76 electrons, and dxy + dx²−y² − (dxz + dyz)/2 − dz² is +0.07, with z along the axis of Vzz. These counts move charge from anions to cations, so they compare only between sites with like neighbours, and to about 0.03 electron. A positive imbalance makes Vzz more positive, but uneven p orbitals, which aren't counted, often outweigh it.", "At Ba, Ga and Si, a coarser mesh of k-points may change the gradient by up to a quarter, or by 0.04 × 10²¹ V/m² where it is small."]}, "run_times": {"this_property": ["r²SCAN single point with electric field gradients, 2 runs (10 atoms): 13 s (1,024 k-points) and 24 s (13×13×13 k-mesh) on 16 vCPUs (AMD EPYC).", "r²SCAN single point (10 atoms, 448 k-points): 25 s on 4 vCPUs (AMD EPYC).", "Together these used 12 vCPU-minutes."]}}